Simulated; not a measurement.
{"formula": "Ra2PtH6", "space_group": "Cmce", "property": "electric field gradients and quadrupole couplings", "method": {"name": "r²SCAN", "program": "dft", "known_error": "In our tests on 74 crystals, 83 quadrupole couplings of various elements lay typically 10% from the measured ones, and within 25% four times in five, though small ones can be far off."}, "notes": ["The gradients are for atoms at rest. Vzz is the tensor's principal value of largest size. A coupling is the size of eQVzz/h, for the isotope's tabulated quadrupole moment Q (Stone, IAEA, INDC(NDS)-0833, 2021). A site's number counts its element's sites in the structure's order.", "Spin–orbit coupling is left out, which can move the gradients at and beside Pt. In our tests it moved some heavy elements' by next to nothing, and Bi's in Bi₂Se₃ by over half.", "We haven't compared a gradient at Ra with measurement, so the known error doesn't cover it.", "Our tests had no ²H.", "The remaining notes are on the crystal's structure and ground state.", "Nearly all the compounds of Ra from which the hull is built are copies of like elements' compounds, so a missing competing phase is likelier than usual.", "The gap in r²SCAN is typically 20 to 30% too narrow, by our tests.", "With spin–orbit coupling a gap in r²SCAN is usually too narrow, so it needn't be nearer the real one than the gap without."], "structure": {"cell": {"a": 14.893, "b": 6.187, "c": 6.189}, "sites": [["Ra", "8d", 0.3599, 0, 0], ["Pt", "4a", 0, 0, 0], ["H", "8d", 0.111, 0, 0], ["H", "8e", 0.25, 0.25, 0.25], ["H", "8f", 0, 0.1894, 0.8104]], "relaxed_in": "r²SCAN", "starting_structure": "a guess, made by putting other elements into another crystal's structure, with its cell estimated from like compounds, by learned potentials and a fit to DFT's volumes"}, "values": {"sites": {"Ra": {"Vzz_1e21_V_per_m2": 5.01, "asymmetry": 0.05}, "Pt": {"Vzz_1e21_V_per_m2": null}, "H1": {"Vzz_1e21_V_per_m2": 1.17, "asymmetry": 0.03, "Vzz_axis": "along a (towards a neighbouring Pt)", "isotope": "2H", "quadrupole_coupling_size_MHz": 0.081, "highest_NQR_line_MHz": 0.061}, "H2": {"Vzz_1e21_V_per_m2": 0.028, "asymmetry": 0.0, "Vzz_axis": "along a", "isotope": "2H", "quadrupole_coupling_size_MHz": 0.0019, "highest_NQR_line_MHz": 0.0015}, "H3": {"Vzz_1e21_V_per_m2": 1.05, "asymmetry": 0.05, "Vzz_axis": "towards a neighbouring Pt", "isotope": "2H", "quadrupole_coupling_size_MHz": 0.072, "highest_NQR_line_MHz": 0.055}}}, "ground_state": {"method": "r²SCAN", "program": "dft", "energy_above_hull_meV_per_atom": 0, "magnetic_order": "none"}, "notes_on_the_results": {"notes": ["In 10²¹ V/m², Vzz comes out as +65.4 (asymmetry 0.05) at Pt. That isn't given as a value, since it's what is left of large parts that cancel, on which our codes have disagreed."]}, "run_times": {"this_property": ["r²SCAN single point with electric field gradients (18 atoms, 144 k-points): 34 s on 4 vCPUs (Intel Xeon)."]}}